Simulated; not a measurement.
{"formula": "SrMg30CoO32", "space_group": "P4/mmm", "property": "magnetic ground state among collinear orders", "method": {"name": "r²SCAN+U (U = 2.3 eV on Co)", "program": "dft", "known_error": "On oxides and halides with a U in our tests, it told rightly whether a magnet has a net moment or is an antiferromagnet in 158 of 184, missed measured ordered moments by 0.3 μB on average, and gave an order to 10 of 11 that really have none. Its competing phases and elements may have used any of our builds. Put on one zero, their energies agreed within 0.13 meV per atom in nine of ten, but about one magnetic run in fifty ended in another state."}, "notes": ["The moments are spins alone, and a site's is that within a sphere whose radius is about 0.4 of its atom's shortest bond.", "A label such as O1 counts that element's sites, in the structure's order.", "In our tests on oxides, the gap in r²SCAN with a U missed measured ones by 0.5 eV on average, and was about as often too wide as too narrow."], "caution": "Some of these results are doubtful; see the notes after them.", "structure": {"cell": {"a": 8.504, "c": 8.489}, "sites": [["Sr", "1a", 0, 0, 0], ["Mg", "1c", 0.5, 0.5, 0], ["Mg", "1d", 0.5, 0.5, 0.5], ["Mg", "2e", 0, 0.5, 0.5], ["Mg", "2f", 0, 0.5, 0], ["Mg", "4j", 0.2551, 0.2551, 0], ["Mg", "4k", 0.2501, 0.2501, 0.5], ["Mg", "8s", 0.2558, 0, 0.2552], ["Mg", "8t", 0.2506, 0.5, 0.2508], ["Co", "1b", 0, 0, 0.5], ["O", "2g", 0, 0, 0.2692], ["O", "2h", 0.5, 0.5, 0.2508], ["O", "4i", 0, 0.5, 0.2532], ["O", "4l", 0.2704, 0, 0], ["O", "4m", 0.2577, 0, 0.5], ["O", "4n", 0.2538, 0.5, 0], ["O", "4o", 0.2514, 0.5, 0.5], ["O", "8r", 0.2495, 0.2495, 0.2499]], "relaxed_in": "r²SCAN+U (U = 2.3 eV on Co)", "starting_structure": "a calculated one from the Materials Project"}, "values": {"magnetic_order": "ferromagnetic", "kind_of_order_is_decided_in_this_method": false, "net_moment_μB_per_formula_unit": 3.0, "magnetisation_T": 0.057, "site_moments_μB": {"Co": 2.53, "O1": 0.05, "O5": 0.04}, "list_of_orders": [{"order": "spins opposed in all of the Co–Co pairs at 8.50 Å", "energy_meV_per_magnetic_atom": -0.6}, {"order": "spins opposed in 2/3 of the Co–Co pairs at 8.50 Å", "energy_meV_per_magnetic_atom": -0.6}, {"order": "spins opposed in 1/3 of the Co–Co pairs at 8.50 Å", "energy_meV_per_magnetic_atom": -0.6}, {"order": "parallel spins", "energy_meV_per_magnetic_atom": 0}]}, "ground_state": {"method": "r²SCAN+U", "program": "dft", "energy_above_hull_meV_per_atom": 43}, "notes_on_the_results": {"notes": ["By their coarse meshes of k-points, the list's energies can be several meV off.", "The magnetic order is undecided, since the lowest states are too close to rank with confidence. One of them has opposed spins and no net moment, and the values are for another. The spins lie 8.5 Å or more apart and hardly couple, so they would be paramagnetic at all but the lowest temperatures.", "No state is clearly lower than this one, of those found from seven collinear starts. The list's distances and energies, per Co, are from rougher runs with fewer k-points, on the structure relaxed from parallel spins. With the full k-points, and relaxed only where that promised a gain, the best other state lies 0.6 meV per Co lower. That is so slight that parallel spins are shown by convention. The gap depends on the order: in r²SCAN+U and on the same k-points, another state, with opposed spins and no net moment, has a gap that is 0.23 eV wider. The list leaves out the state without moments, which lies at +1895.", "The electrons with a U may settle in several states, and this is the lowest that a search found in this cell. The orbitals with a U have less symmetry than the starting structure, and the atoms were free to follow. A run that starts from free atoms' orbitals, with high parallel spins, ends instead in a metal. That lies 14 meV per atom above the lowest state that a search of the orbitals finds, with both on a starting guess that a learned potential had relaxed and DFT hadn't."]}}